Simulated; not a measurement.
{"formula": "Er10Ru10C19", "space_group": "Cm", "property": "optical response and colour of a metal", "method": {"name": "r²SCAN", "program": "our DFT code", "known_error": "In our tests on 21 metals, its reflectance near 633 nm missed the measured one by 4 percentage points in the median, but by 19 to 28 in copper, TiN and AuAl₂, and in an earlier test by 38 in VN."}, "notes": ["The spectrum is that of independent particles, without local fields or spin–orbit coupling. The free electrons' damping isn't calculated, but taken as 0.1 eV. The transitions between bands are smeared by 0.1 eV, and their lifetimes, which would smooth peaks and dips, are left out.", "A reflectance is a flat surface's at normal incidence, and the colour is that of its mirror reflection in daylight. They and ε are means over polarisations. The film is free-standing and has that mean ε, and the sunlight is AM1.5G. The sphere is far smaller than the wavelength, and a value for a range is a mean over photon energy.", "The 4f electrons of Er are held in the core, so every transition from or to them is missing.", "The lowest plasmon is taken as the first energy at which ε₁ rises through zero with an ε₂ under 2, or under 5 if that zero is sharp. The strongest peak of energy loss can lie far higher. Over 8 eV ε₁ often grazes zero, so the plasmon can be many eV wide, and another zero could have counted. Its energy hasn't been tested against measurement.", "The remaining notes are on the crystal's structure and ground state.", "Er is calculated as trivalent, with its 4f electrons held in the core, so their moment and levels are left out. Its PAW file is pslibrary's, regenerated with an added f projector that was set by agreement with VASP."], "values": {"unscreened_plasma_energy_of_free_electrons_eV": 1.81, "least_unscreened_plasma_energy_over_polarisations_eV": 0.51, "polarisation_of_plasmon_and_onset": "in the direction in which the crystal conducts best", "lowest_plasmon_eV": 17.56, "interband_onset_eV": null, "reflectance_percent": {"450 nm": 43, "550 nm": 42, "633 nm": 42, "650 nm": 42}, "permittivity_at_633_nm": {"ε1": 12, "ε2": 13}, "interband_ε2": {"0.5 eV": 23, "0.75 eV": 16, "1 eV": 15, "1.25 eV": 12, "1.5 eV": 13, "2 eV": 13, "3 eV": 15, "5 eV": 8.6}, "colour_CIELAB": {"L*": 71, "a*": 0, "b*": -1, "C*": 1}, "sunlight_absorbed_by_an_opaque_piece_percent": 55, "daylight_through_a_10_nm_film_percent": 30, "width_of_hyperbolic_range_eV": 0.0, "absorption_of_a_small_sphere_in_water_um2_per_um3": {"400 to 700 nm": 11, "700 to 1350 nm": 5.4}, "mean_interband_ε2_from_800_to_2500_nm": 15}, "structure": {"cell": {"a": 14.576, "b": 7.187, "c": 9.984, "beta": 111.42}, "sites": [["Er", "2a", 0, 0, 0], ["Er", "2a", 0.017, 0, 0.3915], ["Er", "2a", 0.143, 0, 0.7756], ["Er", "2a", 0.2552, 0, 0.225], ["Er", "2a", 0.3231, 0, 0.6229], ["Er", "2a", 0.4782, 0, 0.9999], ["Er", "2a", 0.5113, 0, 0.3753], ["Er", "2a", 0.6269, 0, 0.7497], ["Er", "2a", 0.7517, 0, 0.2495], ["Er", "2a", 0.8226, 0, 0.6107], ["Ru", "4b", 0.177, 0.2421, 0.4063], ["Ru", "4b", 0.1782, 0.2836, 1.0001], ["Ru", "4b", 0.3108, 0.2878, 0.854], ["Ru", "4b", 0.3839, 0.2875, 0.1462], ["Ru", "4b", 0.4735, 0.2525, 0.5942], ["C", "2a", 0.7887, 0, 0], ["C", "4b", 0.0358, 0.2501, 0.8349], ["C", "4b", 0.0391, 0.2473, 0.2069], ["C", "4b", 0.1085, 0.2473, 0.5667], ["C", "4b", 0.1184, 0.2498, 0.1651], ["C", "4b", 0.2072, 0.2524, 0.6418], ["C", "4b", 0.2909, 0.1027, 1.0001], ["C", "4b", 0.3251, 0.24, 0.4332], ["C", "4b", 0.3863, 0.251, 0.3584], ["C", "4b", 0.4355, 0.2523, 0.7933]], "relaxed_in": "r²SCAN", "starting_structure": "a measured one from the Crystallography Open Database"}, "ground_state": {"method": "r²SCAN", "program": "our DFT code", "energy_above_hull_meV_per_atom": 0, "magnetic_order_without_4f_moments": "none"}, "notes_on_the_results": {"notes": ["The free electrons' plasma energy is 1.81 eV (2.8 along b, 1.2 along a and 0.5 perpendicular to the ab plane). The plasmon is given for light polarised in the direction in which the crystal conducts best. That polarisation's ε₁ first rises through zero at 1.21 eV, but with an ε₂ of 12 that is too damped to count as a plasmon. The lowest zero that is sharp, or has little loss, is the plasmon at 17.56 eV.", "Up to 8 eV, the mean ε₂ of the transitions between bands has a local peak of 15 at 3.3 eV. For light polarised in the direction in which the crystal conducts best, the ε₂ of the transitions between bands is already over 1 at 0.3 eV, the lowest energy that is looked at, so no onset is given. A clear window, in which it stays under 1 just above the plasmon, is looked for only where the plasmon lies under 5 eV.", "At 633 nm, depending on the polarisation, the reflectance runs from 37 to 45%, a contrast of 8 points.", "The absorption of a small sphere of it in water has no strong, clear peak between 0.5 and 5 eV, but rises to 48 μm² per μm³ by 5 eV. The sphere's plasmon needs ε₁ near −3.5 and a small ε₂.", "From 5.65 eV to 8 eV, the highest that is looked at, ε₁ is negative for one polarisation and positive for another, and that is the widest of several such stretches. But to count as hyperbolic it has to be larger in size than ε₂ in both, and no such range is 0.05 eV wide. Within that stretch it comes nearest at 7.96 eV, where ε is −1.1 + 6.2i along a and 1.2 + 5.9i along b."]}, "run_times": {"this_property": ["Our DFT code, r²SCAN single point with independent-particle optics (39 atoms, 135 k-points, 428 bands, k·p interpolation between the k-points): 5.0 min on 16 vCPUs (AMD EPYC)."]}}